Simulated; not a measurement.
{"formula": "K2Sn2O3", "space_group": "R-3m", "property": "surface energy and band edges", "of": {"face": "(0 1 -1 2)", "termination": "half a plane of K2O, with Sn2O2 at 2.10 Å beneath it as cut"}, "method": {"name": "r²SCAN on a slab, with HSE06 for the band edges that are marked so", "program": "dft", "known_error": "In our tests on ten faces, ionisation energies were on average 0.4 eV off in HSE06 and 0.8 in r²SCAN, and up to 1.1 and 1.7 too low (MgO), and seven faces' affinities 0.3 and 0.4 eV off on average, and up to 0.9 and 1.2; the surface energy is untested."}, "notes": ["The band edges are the crystal's own, and leave out the face's states in the gap.", "The cut leaves half of one plane on each side, and a face that ends in a whole plane can have very different values.", "The cut breaks 14.1 K–O (2.94 to 3.01 Å) and 2.8 Sn–O (2.04 Å) bonds per nm², for the two new faces together.", "The slab is bare and stoichiometric. A learned potential (PET-OMat) chose its cut and starting positions, from which r²SCAN relaxed it, with its middle held. A reconstruction may have been missed.", "The remaining notes are on the crystal's structure and ground state.", "The gap in r²SCAN is typically 20 to 30% too narrow, by our tests.", "With spin–orbit coupling a gap in r²SCAN is usually too narrow, so it needn't be nearer the real one than the gap without."], "caution": "The crystal's structure or ground state is in some doubt; see the notes after the results.", "structure": {"cell": {"a": 6.014, "c": 14.265}, "sites": [["K", "3a", 0, 0, 0], ["K", "3b", 0, 0, 0.5], ["Sn", "6c", 0, 0, 0.2416], ["O", "9d", 0.5, 0, 0.5]], "relaxed_in": "r²SCAN", "starting_structure": "a measured one from the Crystallography Open Database", "slab": {"atoms": 84, "thickness_A": 25.2, "surface_cell": {"a": 5.89, "b": 12.03, "gamma": 90.0}}}, "values": {"surface_energy_J_per_m2": 0.59, "ionisation_energy_eV": 2.5, "electron_affinity_eV": 1.15, "ionisation_energy_hse06_eV": 2.67, "electron_affinity_hse06_eV": 0.94, "gap_at_face_eV": 0.49, "empty_surface_states_below_conduction_bottom_eV": 0.87, "tensile_surface_stress_averaged_over_directions_N_per_m": 0.3, "outer_atoms_move_out_from_slab_middle_A": {"K": -0.11, "O": -0.11}}, "ground_state": {"method": "r²SCAN", "program": "dft", "energy_above_hull_meV_per_atom": 5, "magnetic_order": "none"}, "notes_on_the_results": {"notes": ["The values leave out spin–orbit coupling, which takes the crystal's gap from 1.36 to 1.25 eV, and can move both band edges.", "Another cut of this face gives 0.52 J/m², as the mean of its two sides.", "The remaining notes are on the crystal's structure and ground state.", "The crystal lies 5 meV per atom above another structure of this formula, one from the Materials Project in space group I2_13."]}, "run_times": {"this_property": ["The learned potential PET-OMat, first guess at the structure, which DFT may not use (7 atoms): 12 s on 4 vCPUs (Intel Xeon).", "The learned potential PET-OMat, screening and relaxations of candidate slabs, 3 runs (at most 128 atoms): from 2.2 min (1 face) to 5.8 min (12 faces) on 16 vCPUs, summing to 11 min.", "r²SCAN relaxation in a fixed cell, 8 runs (cell with vacuum): from 20 s (42 atoms, 6 k-points, 5 steps) to 4.5 min (98 atoms, 8 k-points, 8 steps) on 16 vCPUs (Intel Xeon), summing to 13 min.", "r²SCAN single point, 15 runs: from 18 s (70 atoms, 3 k-points, cell with vacuum) to 3.7 min (49 atoms, 81 k-points, cell with vacuum) on 16 vCPUs (Intel Xeon), summing to 15 min.", "r²SCAN single point, 7 runs: from 9 s (7 atoms, 80 k-points) to 54 s (28 atoms, 9 k-points, cell with vacuum) on 4 vCPUs (Intel Xeon), summing to 3.3 min.", "r²SCAN single point with band energies, 4 runs (cell with vacuum): from 47 s (42 atoms, 25 k-points, bands at 22 k-points) to 6.0 min (84 atoms, 15 k-points, bands at 18 k-points) on 16 vCPUs (Intel Xeon), summing to 12 min.", "r²SCAN single point with band energies, 2 runs (7 atoms, bands at 1 k-point): 6 s (98 k-points) and 6 s (4×4×4 k-mesh) on 4 vCPUs (Intel Xeon).", "HSE06 single point with band energies (7 atoms, 98 k-points, bands at 1 k-point): 12 s on 16 vCPUs (AMD EPYC).", "HSE06 single point, 4 runs (cell with vacuum): from 65 s (42 atoms, 4 k-points) to 5.2 min (56 atoms, 6 k-points) on 16 vCPUs (Intel Xeon), summing to 11 min.", "Together these used 17 vCPU-hours.", "These runs were for 5 cuts of its faces together."]}}